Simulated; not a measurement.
{"formula": "LiMg4PdAu2", "space_group": "R-3m", "property": "plasma frequency and Fermi velocity", "method": {"name": "r²SCAN", "program": "The DFT code and BoltzTraP2 26.3.1", "known_error": "In our tests on 28 metals, its plasma frequencies missed the measured ones by 13% in the median and were mostly too high, most of all in the magnets Fe and FeSn, at 1.7 and 2.6 times the measured."}, "notes": ["BoltzTraP2 interpolated the bands from 396 irreducible k-points. The sums over the Fermi surface are at 300 K, without spin–orbit coupling. The plasma frequency is Drude's, unscreened. All electrons are taken to have one mean free path λ, which isn't calculated. Correlations that make electrons heavier are left out."], "structure": {"cell": {"a": 4.577, "c": 22.451}, "sites": [["Li", "3a", 0, 0, 0], ["Mg", "6c", 0, 0, 0.1291], ["Mg", "6c", 0, 0, 0.3786], ["Pd", "3b", 0, 0, 0.5], ["Au", "6c", 0, 0, 0.2537]], "relaxed_in": "r²SCAN", "starting_structure": "a calculated one from the Alexandria database"}, "values": {"plasma_frequency_eV": 5.95, "rms_fermi_velocity_1e5_m_per_s": 8.65, "resistivity_times_mean_free_path_1e-16_ohm_m2": 13.2, "lowest_plasma_frequency_eV": 4.91, "highest_plasma_frequency_eV": 6.41, "resistivity_times_mean_free_path_along_best_axis_1e-16_ohm_m2": 11.8, "resistivity_times_mean_free_path_along_worst_axis_1e-16_ohm_m2": 17.3}, "ground_state": {"method": "r²SCAN", "program": "dft", "energy_above_hull_meV_per_atom": 0, "magnetic_order": "none"}, "notes_on_the_results": {"notes": ["The plasma frequency is 6.41 eV in the ab plane and 4.91 along c, with a root mean square of 5.95. On their own k-mesh, these sums have 0.31 states per eV and atom at the Fermi level.", "The resistivity times λ is 11.8 × 10⁻¹⁶ Ω m² in the ab plane and 17.3 along c, with a harmonic mean of 13.2."]}, "run_times": {"this_property": ["r²SCAN single point with band energies, 2 runs (8 atoms, 392 k-points): 17 s (bands at 58 k-points) and 17 s (bands at 144 k-points) on 4 vCPUs (Intel Xeon).", "r²SCAN single point with band energies, 3 runs (8 atoms, 392 k-points): from 12 s (bands at 320 k-points) to 14 s (bands at 396 k-points) on 16 vCPUs, summing to 38 s.", "BoltzTraP2, band interpolation and Boltzmann transport, 3 runs (8 atoms, 5 bands): from 10 s (58 irreducible k-points) to 12 s (396 irreducible k-points) on 4 vCPUs (AMD EPYC), summing to 32 s.", "Together these used 15 vCPU-minutes."]}}